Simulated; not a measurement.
{"formula": "SnS2", "space_group": "P6_3mc", "property": "spin–orbit splittings at the band edges", "method": {"name": "r²SCAN with spin–orbit coupling", "program": "dft", "known_error": "In our tests on 11 semiconductors with no atom heavier than tellurium, r²SCAN's split-off energies were typically 5% under the measured ones (in Carrier and Wei, arXiv:cond-mat/0403409), while its gaps are usually too narrow, and its spin splittings have had only one test against measurement (Sakano et al., arXiv:1205.3005)."}, "notes": ["The bands, and so the gap, were made self-consistent with spin–orbit coupling, with no atom moved.", "Coordinates of k are in the reciprocal axes of the conventional cell.", "The remaining notes are on the crystal's structure and ground state.", "The gap in r²SCAN+rVV10 is typically 20 to 30% too narrow, by our tests."], "values": {"r²SCAN_gap_without_the_coupling_eV": 1.59, "r²SCAN_gap_with_the_coupling_eV": 1.59, "valence_top_at": "near k = (0.1, 0.1, 0)", "conduction_bottom_at": "M", "valence_spin_splitting_meV": 1, "conduction_spin_splitting_meV": 0, "conduction_spin_splitting_coefficient_α_eV_Å": "under 0.05"}, "measured": ["Measured: band gap 2.22 eV (4-layer polytype, optical absorption)."], "structure": {"cell": {"a": 3.661, "c": 11.942}, "sites": [["Sn", "2b", "1/3", "2/3", 0], ["S", "2a", 0, 0, 0.1227], ["S", "2b", "1/3", "2/3", 0.3774]], "relaxed_in": "r²SCAN+rVV10", "starting_structure": "a calculated one from the Materials Project"}, "ground_state": {"method": "r²SCAN+rVV10", "program": "dft", "energy_above_hull_meV_per_atom": 0, "magnetic_order": "none"}, "notes_on_the_results": {"notes": ["Without the coupling, neither edge is a threefold level that lies clear of the other bands, so no split-off energy is given.", "Spins at the valence edge: the band's two branches lie 1.1 meV apart. The edge is a valley away from the k-points at which time reversal makes them meet, so it has no Rashba coefficient.", "Spins at the conduction edge: the band's two branches lie within 1 meV of each other. Near M they have no splitting that is linear in k, or one with a coefficient under 0.05 eV Å."]}, "run_times": {"this_property": ["r²SCAN single point, 2 runs (6 atoms): 3 s (98 k-points) and 7 s (400 k-points) on 4 vCPUs (AMD EPYC).", "r²SCAN single point with band energies, 3 runs (6 atoms, 98 k-points): from 5 s (bands at 8 k-points) to 12 s (bands at 64 k-points) on 4 vCPUs, summing to 25 s.", "r²SCAN+SOC single point with band energies (6 atoms, 98 k-points, with a search for the band edges): 29 s on 16 vCPUs (AMD EPYC).", "Together these used 10 vCPU-minutes."]}}